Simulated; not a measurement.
{"formula": "FeC4O4·2H2O", "space_group": "R-3", "property": "orbital make-up of the electronic states", "method": {"name": "r²SCAN+U+rVV10 (U = 2.5 eV on Fe), with Löwdin's projections of the states", "program": "our DFT code", "known_error": "In our tests on eleven compounds of Cr to Ni, VASP's U, which acts on other orbitals than our DFT code's, gave the d states 1 to 9 points more of the valence edge, in one made the lowest empty state another band's, and moved the d states' centre up by up to 0.4 eV and the anion's p down by up to 0.6 in the five where those were compared, while another choice of orbitals often changes a share by 10 to 60% of itself."}, "notes": ["Our DFT code projects the states on free atoms' orbitals, made orthogonal by Löwdin's method, and our own script averages over energy, so counts and shares are approximate.", "A shell's centre is the mean energy of the middle 80% of its filled states, over all its element's atoms, and its marks are the means around their 10% and 90% points. Its count includes its share of the bonds, so a formally empty shell has one too.", "Energies are from the valence-band top, and states are counted down to −12 eV. A shell may have gaps between its marks, so its centre is a mean and needn't be a level. Weight in a distant band can pull a mark far out, and the centre too.", "The U lowers the filled states of the shell that it acts on and raises the empty ones, so these figures depend on its size.", "The shares of the highest filled and the lowest empty state are means over any states that are degenerate with them. Those within 0.3 eV can differ, since a flatter band nearby can outweigh that state.", "The rest of the states lies in shells that aren't named, such as most elements' outer s, or in no orbital, as between the atoms. Most metals' empty p shells aren't projected on, so their neighbours' counts and shares take in part of that weight.", "The remaining notes are on the crystal's structure and ground state.", "In our tests on oxides, the gap in r²SCAN with a U missed measured ones by 0.5 eV on average, and was about as often too wide as too narrow.", "r²SCAN+U+rVV10 can choose the wrong magnetic order, or give one to a crystal that really has none."], "caution": "Some of these results are doubtful; see the notes after them.", "structure": {"cell": {"a": 11.507, "c": 14.278}, "sites": [["Fe", "9d", 0.5, 0, 0.5], ["H", "18f", 0.0239, 0.2267, 0.039], ["H", "18f", 0.0626, 0.1718, 0.1297], ["C", "18f", 0.0296, 0.4324, 0.9791], ["C", "18f", 0.0571, 0.5647, 0.9468], ["O", "18f", 0.0125, 0.8336, 0.9067], ["O", "18f", 0.0168, 0.6184, 0.3785], ["O", "18f", 0.0251, 0.8187, 0.2156]], "relaxed_in": "r²SCAN+U+rVV10 (U = 2.5 eV on Fe)", "starting_structure": "a measured one from the Crystallography Open Database"}, "values": {"filled_shells": {"Fe 3d": {"electrons_per_atom": 6.1, "centre_eV": -3.59, "lower_mark_eV": -6.7, "upper_mark_eV": -0.6}, "H 1s": {"electrons_per_atom": 0.4, "centre_eV": -9.17, "lower_mark_eV": -10.2, "upper_mark_eV": -6.1}, "C 2p": {"electrons_per_atom": 2.2, "centre_eV": -7.11, "lower_mark_eV": -11.0, "upper_mark_eV": -2.2}, "O 2p": {"electrons_per_atom": 4.9, "centre_eV": -5.77, "lower_mark_eV": -9.6, "upper_mark_eV": -2.3}}, "shares_within_0.3_eV_of_the_valence_band_top_percent": {"Fe 3d": 80, "O 2p": 13, "C 2p": 6, "the rest": 1}, "shares_within_0.3_eV_of_the_conduction_band_bottom_percent": {"C 2p": 65, "O 2p": 29, "Fe 3d": 3, "the rest": 3}, "shares_of_the_highest_filled_state_percent": {"Fe 3d": 78, "O 2p": 17, "C 2p": 4, "the rest": 1}, "shares_of_the_lowest_empty_state_percent": {"C 2p": 67, "O 2p": 29, "the rest": 4}, "other_spins_edge_below_the_valence_band_top_eV": 0.08, "other_spins_edge_above_the_conduction_band_bottom_eV": 0.0, "top_and_bottom_have_opposite_spins": true}, "ground_state": {"method": "r²SCAN+U+rVV10", "program": "our DFT code", "energy_above_hull_meV_per_atom": 213, "magnetic_order": "ferrimagnetic", "kind_of_order_is_decided_in_this_method": false}, "notes_on_the_results": {"notes": ["What a shell has below the lowest energy that is counted, as in the 2s bands of N, O and F, is left out, so its count can be short. That limit may run through a band here, so the marks and centres of H 1s and C 2p may depend on it.", "The remaining notes are on the crystal's structure and ground state.", "The magnetic order is undecided, since the lowest states are too close to rank with confidence.", "The gap depends on the order: in r²SCAN+U+rVV10 and on the same k-points, another state, with opposed spins and no net moment, has a gap that is 0.18 eV wider.", "The electrons with a U may settle in several states, and this is the lowest that a search found in this cell."]}, "run_times": {"this_property": ["Our DFT code, r²SCAN+U+rVV10 single point with density of states (45 atoms, 3×3×3 k-mesh, 7×7×7 k-mesh for the density of states, spin-polarised): 4.0 min on 16 vCPUs (AMD EPYC)."]}}